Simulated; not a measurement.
{"formula": "W3MoTe2Se6", "space_group": "P3m1", "property": "spin–orbit splittings at the band edges", "method": {"name": "r²SCAN with spin–orbit coupling", "program": "dft", "known_error": "In our tests on 11 semiconductors with no atom heavier than tellurium, r²SCAN's split-off energies were typically 5% under the measured ones (in Carrier and Wei, arXiv:cond-mat/0403409), while its gaps are usually too narrow, and its spin splittings have had only one test against measurement (Sakano et al., arXiv:1205.3005)."}, "notes": ["The bands, and so the gap, were made self-consistent with spin–orbit coupling, with no atom moved.", "The remaining notes are on the crystal's structure and ground state.", "Without spin–orbit coupling, a narrow gap in r²SCAN+rVV10 of a compound of Sb, Te, Hg or Tl can be too wide as well as too narrow.", "With spin–orbit coupling a gap in r²SCAN+rVV10 is usually too narrow, so it needn't be nearer the real one than the gap without."], "caution": "The crystal's structure or ground state is in some doubt; see the notes after the results.", "structure": {"cell": {"a": 3.357, "c": 26.826}, "sites": [["W", "1a", 0, 0, 0], ["W", "1a", 0, 0, 0.4993], ["W", "1b", "1/3", "2/3", 0.7425], ["Mo", "1b", "1/3", "2/3", 0.2566], ["Te", "1b", "1/3", "2/3", 0.0699], ["Te", "1b", "1/3", "2/3", 0.9301], ["Se", "1a", 0, 0, 0.1954], ["Se", "1a", 0, 0, 0.3177], ["Se", "1a", 0, 0, 0.6812], ["Se", "1a", 0, 0, 0.8039], ["Se", "1b", "1/3", "2/3", 0.438], ["Se", "1b", "1/3", "2/3", 0.5607]], "relaxed_in": "r²SCAN+rVV10", "starting_structure": "a calculated one from the Alexandria database"}, "values": {"r²SCAN_gap_without_the_coupling_eV": 0.61, "r²SCAN_gap_with_the_coupling_eV": 0.4, "valence_top_at": "K", "conduction_bottom_at": "K", "valence_spin_splitting_meV": 400, "conduction_spin_splitting_meV": 20}, "ground_state": {"method": "r²SCAN+rVV10", "program": "dft", "energy_above_hull_meV_per_atom": 45, "magnetic_order": "none"}, "notes_on_the_results": {"notes": ["Without the coupling, the conduction edge at K has three levels within 270 meV. With it, the second pair of levels there lies 234 meV higher than the first, and the third 262 meV higher. The closest fit to one threefold level has a split-off energy of 31 meV. That doesn't count as a value, since the fit misses one of the levels by 13 meV.", "Without the coupling, the valence edge isn't a threefold level that lies clear of the other bands, so it gets no split-off energy.", "Spins at the valence edge: the band's two branches lie 398 meV apart, with their spins along [0 0 1]. The edge is a valley away from the k-points at which time reversal makes them meet, so it has no linear coefficient. Of such points the band comes nearest to the edge at M, 254 meV lower, near which its branches part by 2αk, with α of 1.59 eV Å along [0 1 0] and next to nothing across it.", "Spins at the conduction edge: the band's two branches lie 20 meV apart, with their spins along [0 0 1]. The edge is a valley away from the k-points at which time reversal makes them meet, so it has no linear coefficient.", "The remaining notes are on the crystal's structure and ground state.", "Another structure of this formula, one from the Materials Project in space group P-6m2, lies 20 meV per atom below the crystal."]}, "run_times": {"this_property": ["r²SCAN single point, 2 runs (12 atoms): 11 s (49 k-points) and 24 s (225 k-points) on 4 vCPUs (AMD EPYC).", "r²SCAN single point with band energies (12 atoms, 144 k-points, bands at 65 k-points): 17 s on 16 vCPUs (AMD EPYC).", "r²SCAN single point with band energies (12 atoms, 144 k-points, bands at 12 k-points): 17 s on 4 vCPUs (AMD EPYC).", "r²SCAN+SOC single point with band energies (12 atoms, 64 k-points, with a search for the band edges over many further k-points): 39 s on 16 vCPUs (AMD EPYC).", "Together these used 18 vCPU-minutes."]}}